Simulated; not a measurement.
{"formula": "BaZnPF", "space_group": "P4/nmm", "property": "point defect", "of": {"defect": "O on P's site"}, "method": {"name": "DD-RSH-CAM supercell at one k-point, with the atoms held where r²SCAN left them after a search in PBEsol, and corrected for its size", "program": "VASP 6.6.1, with our DFT code for the band gap and the permittivities, and pydefect 0.10.1 for the correction", "known_error": "Seventeen donors' levels were 0.19 eV from measured ones on average, but the six deeper than 0.1 eV were 0.4 off and the worst 1.7."}, "notes": ["Charges from +1 to −1 were calculated, in a supercell of 64 atoms whose images lie 11.7 Å apart. There, at one mean-value k-point, away from Γ, VASP relaxed ten defect structures with PBEsol, and then, with r²SCAN, the best at each charge that the defect held. A relaxation stops, often at its first step in the second functional, once it is predicted to gain under 4 meV more in the first or 8 meV in the second, and that gain is counted. One that runs out of steps may have up to 50 meV left. The size correction (after Kumagai and Oba) uses a static permittivity of 12.8 to 17.4 by axis.", "VASP then ran DD-RSH-CAM on four of the defect's structures and on the perfect cell, with the atoms held. Those are the states that were stable in r²SCAN or might become so, and the hybrid hasn't tested any other charge. The valence-band top is the perfect cell's highest level, moved by r²SCAN's step from its k-point to the true top, and the gap of 1.7 eV is DD-RSH-CAM's by our DFT code. DD-RSH-CAM's share of exact exchange falls from 100% at short range to 16% at long range, which is the inverse of the crystal's electronic permittivity, and is half way between at 0.4 Å.", "Only the nearest neighbours are listed, so longer bonds may be left out.", "In our tests on seven alkali halides, DD-RSH-CAM's gap was within 0.45 eV of the measured one in five, and 0.8 and 1.3 eV too wide in the two fluorides. So this gap may be too wide, and levels may lie nearer one edge or both than is given."], "caution": "Some of these results are doubtful; see the notes after them.", "values": {"host_band_gap_eV": 1.74, "stable_charges": [1, 0, -1], "transition_levels": [{"charges": "+1/0", "above_valence_band_eV": null, "below_conduction_band_eV": null}, {"charges": "0/-1", "above_valence_band_eV": null, "below_conduction_band_eV": null}]}, "structure": {"origin_choice": 2, "cell": {"a": 4.141, "c": 9.497}, "sites": [["Ba", "2c", 0.25, 0.25, 0.3312], ["Zn", "2a", 0.75, 0.25, 0], ["P", "2c", 0.25, 0.25, 0.8531], ["F", "2b", 0.75, 0.25, 0.5]], "relaxed_in": "r²SCAN", "starting_structure": "a measured one from the Crystallography Open Database"}, "ground_state": {"method": "r²SCAN", "program": "our DFT code", "energy_above_hull_meV_per_atom": 0, "magnetic_order": "none"}, "notes_on_the_results": {"notes": ["A carrier that is widely spread in r²SCAN isn't shown to be localised in the hybrid. In so small a cell its exchange with itself and the size correction then make its level too deep, so that isn't settled.", "As the Fermi level rises through the gap, the defect's charge goes from +1 to 0, then −1. (+1/0) isn't settled, and came out 1.54 eV above the valence-band top and 0.21 eV below the conduction-band bottom. (0/−1) isn't settled, and came out 1.60 eV above the valence-band top and 0.14 eV below the conduction-band bottom.", "Counting from the valence-band top, the study from r²SCAN's energies, in HSE06's gap of 1.2 eV, has (+1/0) shallow, about 0.014 eV from the conduction-band bottom by a hydrogen-like model.", "At a charge of +1, it has 2 Zn at 1.99 Å and 3 Ba at 2.74 to 3.50 Å, where P had 4 Zn at 2.50 Å and 4 Ba at 3.41 Å (of which 1 Ba is now 4.21 Å away and 2 Zn are now 3.30 Å away), and lies 0.8 Å off the site. At a charge of 0, with one unpaired electron and 69% of the atoms' spin on two Zn, one P and one O, it has 2 Zn at 1.98 Å and 3 Ba at 2.62 to 3.42 Å, where P had 4 Zn at 2.50 Å and 4 Ba at 3.41 Å (of which 1 Ba is now 4.33 Å away and 2 Zn are now 3.25 Å away), and lies 1.0 Å off the site. At a charge of −1, it has 2 Zn at 1.96 Å and 3 Ba at 2.53 to 3.44 Å, where P had 4 Zn at 2.50 Å and 4 Ba at 3.41 Å (of which 1 Ba is now 4.51 Å away and 2 Zn are now 3.25 Å away), and lies 1.2 Å off the site.", "The remaining notes are on the crystal's structure and ground state.", "At its size, the gap in r²SCAN is typically 20 to 40% too narrow, by our tests, and can be under half the real one."]}, "run_times": {"this_property": ["Our DFT code, r²SCAN DFPT permittivity and Born charges with their ground state (8 atoms, 256 k-points, further k-points of its own for the field's response): 37 s on 16 vCPUs (AMD EPYC).", "Our DFT code, RPA@r²SCAN dielectric matrix at one q-point with its ground state (8 atoms, 4 k-points, 679 empty bands, 150 eV screening cutoff): 15 s on 16 vCPUs (Intel Xeon).", "Our DFT code, DD-RSH-CAM single point (8 atoms, 147 k-points): 35 s on 16 vCPUs (Intel Xeon).", "Our DFT code, r²SCAN single point (8 atoms, 64 k-points): 8 s on 4 vCPUs (AMD EPYC).", "Our DFT code, HSE06 single point (8 atoms, 147 k-points): 25 s on 16 vCPUs (Intel Xeon).", "Our DFT code, r²SCAN single point with band energies (8 atoms, 147 k-points, bands at 4 k-points): 6 s on 4 vCPUs (Intel Xeon).", "Our DFT code, r²SCAN DFPT Γ-point phonons, permittivity and Born charges with their ground state (8 atoms, 256 k-points, further k-points of its own for the field's response): 48 s on 16 vCPUs (AMD EPYC).", "pydefect, finite-size charge corrections, 11 runs: 2 to 3 s each on 4 vCPUs, summing to 25 s.", "Its runs, timed or not, include those on the perfect crystal, and the semilocal search for the defect's structures."]}}